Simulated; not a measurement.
{"formula": "C32H32CuN2O10", "space_group": "P-1", "property": "electric field gradients and quadrupole couplings", "method": {"name": "r²SCAN+rVV10", "program": "dft", "known_error": "In our tests on 74 crystals, none a known magnet or with a U, 83 quadrupole couplings lay typically 10% from the measured ones, but small ones can be far off, and in four salts with nearly degenerate d orbitals Fe's Mössbauer splittings were mostly 1.6 to 3 times too large."}, "notes": ["The gradients are for atoms at rest. Vzz is the tensor's principal value of largest size. A coupling is the size of eQVzz/h, for the isotope's tabulated quadrupole moment Q (Stone, IAEA, INDC(NDS)-0833, 2021). A site's number counts its element's sites in the structure's order.", "The gradients are those of the magnetic state, whose order, uneven filling of the orbitals or slight distortion can give a site a gradient or an asymmetry that the structure's symmetry forbids. Where it makes a site's atoms differ, the largest is given. An NQR line leaves out the hyperfine field of that order, which would split it.", "Our tests had no ²H, and no ¹⁴N in a molecule. Where water or a CH₃, NH₃ or NH₄ group turns, a measured coupling is an average, and can be far smaller.", "The remaining notes are on the crystal's structure and ground state.", "r²SCAN binds monovalent Cu in oxides too weakly against divalent Cu and the metal, by about 0.1 eV for each Cu atom in our test against measurement. So it makes Cu₂O unstable against CuO and Cu, though the real one is stable.", "Without a U, the gap in r²SCAN+rVV10 of a compound with moments on an open d shell can be several times too narrow.", "r²SCAN+rVV10 can choose the wrong magnetic order, or give one to a crystal that really has none."], "caution": "Some of these results are doubtful; see the notes after them.", "values": {"sites": {"N": {"Vzz_1e21_V_per_m2": -5.68, "asymmetry": 0.13, "isotope": "14N", "quadrupole_coupling_size_MHz": 2.81, "highest_NQR_line_MHz": 2.2}, "H1": {"Vzz_1e21_V_per_m2": 2.67, "asymmetry": 0.02, "isotope": "2H", "quadrupole_coupling_size_MHz": 0.184, "highest_NQR_line_MHz": 0.139}, "H2": {"Vzz_1e21_V_per_m2": 2.75, "asymmetry": 0.06, "isotope": "2H", "quadrupole_coupling_size_MHz": 0.19, "highest_NQR_line_MHz": 0.146}, "H3": {"Vzz_1e21_V_per_m2": 2.86, "asymmetry": 0.06, "isotope": "2H", "quadrupole_coupling_size_MHz": 0.197, "highest_NQR_line_MHz": 0.151}, "H4": {"Vzz_1e21_V_per_m2": 2.73, "asymmetry": 0.04, "isotope": "2H", "quadrupole_coupling_size_MHz": 0.188, "highest_NQR_line_MHz": 0.143}, "H5": {"Vzz_1e21_V_per_m2": 2.71, "asymmetry": 0.02, "isotope": "2H", "quadrupole_coupling_size_MHz": 0.187, "highest_NQR_line_MHz": 0.142}, "H6": {"Vzz_1e21_V_per_m2": 2.8, "asymmetry": 0.07, "isotope": "2H", "quadrupole_coupling_size_MHz": 0.193, "highest_NQR_line_MHz": 0.148}, "H7": {"Vzz_1e21_V_per_m2": 2.91, "asymmetry": 0.04, "isotope": "2H", "quadrupole_coupling_size_MHz": 0.201, "highest_NQR_line_MHz": 0.153}, "H8": {"Vzz_1e21_V_per_m2": 2.73, "asymmetry": 0.05, "isotope": "2H", "quadrupole_coupling_size_MHz": 0.189, "highest_NQR_line_MHz": 0.144}, "H9": {"Vzz_1e21_V_per_m2": 2.85, "asymmetry": 0.04, "isotope": "2H", "quadrupole_coupling_size_MHz": 0.197, "highest_NQR_line_MHz": 0.15}, "H10": {"Vzz_1e21_V_per_m2": 2.79, "asymmetry": 0.08, "isotope": "2H", "quadrupole_coupling_size_MHz": 0.193, "highest_NQR_line_MHz": 0.148}, "H11": {"Vzz_1e21_V_per_m2": 1.85, "asymmetry": 0.14, "isotope": "2H", "quadrupole_coupling_size_MHz": 0.128, "highest_NQR_line_MHz": 0.101}, "H12": {"Vzz_1e21_V_per_m2": 3.52, "asymmetry": 0.11, "isotope": "2H", "quadrupole_coupling_size_MHz": 0.243, "highest_NQR_line_MHz": 0.189}, "H13": {"Vzz_1e21_V_per_m2": 2.77, "asymmetry": 0.05, "isotope": "2H", "quadrupole_coupling_size_MHz": 0.192, "highest_NQR_line_MHz": 0.146}, "H14": {"Vzz_1e21_V_per_m2": 2.87, "asymmetry": 0.07, "isotope": "2H", "quadrupole_coupling_size_MHz": 0.198, "highest_NQR_line_MHz": 0.152}, "H15": {"Vzz_1e21_V_per_m2": 2.84, "asymmetry": 0.15, "isotope": "2H", "quadrupole_coupling_size_MHz": 0.196, "highest_NQR_line_MHz": 0.155}, "H16": {"Vzz_1e21_V_per_m2": 2.84, "asymmetry": 0.05, "isotope": "2H", "quadrupole_coupling_size_MHz": 0.197, "highest_NQR_line_MHz": 0.15}, "Cu": {"Vzz_1e21_V_per_m2": -5.5, "asymmetry": 0.37, "Vzz_axis": "at 88° to its shortest bond (to O)", "isotope": "63Cu", "quadrupole_coupling_size_MHz": 29.3, "highest_NQR_line_MHz": 15.0}, "C1": {"Vzz_1e21_V_per_m2": 0.8, "asymmetry": 0.69}, "C2": {"Vzz_1e21_V_per_m2": 1.91, "asymmetry": 0.81}, "C3": {"Vzz_1e21_V_per_m2": 4.02, "asymmetry": 0.48}, "C4": {"Vzz_1e21_V_per_m2": 3.25, "asymmetry": 0.9}, "C5": {"Vzz_1e21_V_per_m2": 3.47, "asymmetry": 0.22}, "C6": {"Vzz_1e21_V_per_m2": 3.72, "asymmetry": 0.78}, "C7": {"Vzz_1e21_V_per_m2": 2.82, "asymmetry": 0.05}, "C8": {"Vzz_1e21_V_per_m2": 2.87, "asymmetry": 0.11}, "C9": {"Vzz_1e21_V_per_m2": -0.85, "asymmetry": 0.76}, "C10": {"Vzz_1e21_V_per_m2": 3.28, "asymmetry": 0.11}, "C11": {"Vzz_1e21_V_per_m2": 3.6, "asymmetry": 0.12}, "C12": {"Vzz_1e21_V_per_m2": 2.67, "asymmetry": 0.16}, "C13": {"Vzz_1e21_V_per_m2": 3.19, "asymmetry": 0.95}, "C14": {"Vzz_1e21_V_per_m2": 3.57, "asymmetry": 0.23}, "C15": {"Vzz_1e21_V_per_m2": 2.92, "asymmetry": 0.47}, "C16": {"Vzz_1e21_V_per_m2": 2.91, "asymmetry": 0.09}, "O1": {"Vzz_1e21_V_per_m2": -14.3, "asymmetry": 0.25, "isotope": "17O", "quadrupole_coupling_size_MHz": 8.83, "highest_NQR_line_MHz": 2.62}, "O2": {"Vzz_1e21_V_per_m2": 9.67, "asymmetry": 0.63, "isotope": "17O", "quadrupole_coupling_size_MHz": 5.98, "highest_NQR_line_MHz": 1.68}, "O3": {"Vzz_1e21_V_per_m2": -12.0, "asymmetry": 0.56, "isotope": "17O", "quadrupole_coupling_size_MHz": 7.42, "highest_NQR_line_MHz": 2.11}, "O4": {"Vzz_1e21_V_per_m2": 12.4, "asymmetry": 0.14, "isotope": "17O", "quadrupole_coupling_size_MHz": 7.66, "highest_NQR_line_MHz": 2.29}, "O5": {"Vzz_1e21_V_per_m2": -12.1, "asymmetry": 0.85, "isotope": "17O", "quadrupole_coupling_size_MHz": 7.5, "highest_NQR_line_MHz": 2.03}}}, "structure": {"cell": {"a": 5.739, "b": 10.925, "c": 11.958, "alpha": 78.21, "beta": 77.85, "gamma": 78.41}, "sites": [["N", "2i", 0.1535, 0.1519, 0.9855], ["H", "2i", 0.0639, 0.0538, 0.3522], ["H", "2i", 0.0847, 0.7398, 0.118], ["H", "2i", 0.0589, 0.4612, 0.8747], ["H", "2i", 0.174, 0.0318, 0.592], ["H", "2i", 0.2093, 0.845, 0.4652], ["H", "2i", 0.2553, 0.2283, 0.5375], ["H", "2i", 0.3238, 0.4574, 0.2552], ["H", "2i", 0.3557, 0.8596, 0.3197], ["H", "2i", 0.3754, 0.4266, 0.5514], ["H", "2i", 0.3336, 0.5724, 0.9146], ["H", "2i", 0.3845, 0.7033, 0.635], ["H", "2i", 0.3321, 0.2322, 0.3229], ["H", "2i", 0.4079, 0.0595, 0.0875], ["H", "2i", 0.4466, 0.658, 0.2686], ["H", "2i", 0.4194, 0.8604, 0.7062], ["H", "2i", 0.4185, 0.7534, 0.917], ["Cu", "1a", 0, 0, 0], ["C", "2i", 0.0032, 0.0316, 0.6532], ["C", "2i", 0.0335, 0.4978, 0.6496], ["C", "2i", 0.0566, 0.0125, 0.7747], ["C", "2i", 0.0597, 0.2626, 0.9266], ["C", "2i", 0.1055, 0.7294, 0.3665], ["C", "2i", 0.1039, 0.6173, 0.661], ["C", "2i", 0.1269, 0.2959, 0.5842], ["C", "2i", 0.143, 0.3739, 0.9219], ["C", "2i", 0.1817, 0.8503, 0.3762], ["C", "2i", 0.1984, 0.5269, 0.3005], ["C", "2i", 0.1961, 0.408, 0.5918], ["C", "2i", 0.2664, 0.6391, 0.3083], ["C", "2i", 0.3374, 0.1499, 0.0399], ["C", "2i", 0.3336, 0.3735, 0.9781], ["C", "2i", 0.417, 0.492, 0.9712], ["C", "2i", 0.4323, 0.2569, 0.0377], ["O", "2i", 0.0359, 0.2993, 0.2917], ["O", "2i", 0.1044, 0.9358, 0.1499], ["O", "2i", 0.2482, 0.9453, 0.8005], ["O", "2i", 0.3323, 0.6247, 0.6189], ["O", "2i", 0.485, 0.1949, 0.3495]], "relaxed_in": "r²SCAN+rVV10", "starting_structure": "a measured one from the Crystallography Open Database"}, "ground_state": {"method": "r²SCAN+rVV10", "program": "dft", "energy_above_hull_meV_per_atom": 163, "magnetic_order": "ferromagnetic", "kind_of_order_is_decided_in_this_method": false}, "notes_on_the_results": {"notes": ["By Löwdin's projections, Cu's d orbitals hold 9.33 electrons, and dxy + dx²−y² − (dxz + dyz)/2 − dz² is −0.55, with z along the axis of Vzz. These counts move charge from anions to cations, so they compare only between sites with like neighbours, and to about 0.03 electron. A positive imbalance makes Vzz more positive, but uneven p orbitals, which aren't counted, often outweigh it.", "Where the asymmetry is near 1, Vzz's sign and axis say little.", "The remaining notes are on the crystal's structure and ground state.", "Its volume ends 6% smaller than in the measured structure from which it began. The calculation leaves out thermal and zero-point expansion.", "The magnetic order is undecided, since the lowest states are too close to rank with confidence."]}, "run_times": {"this_property": ["r²SCAN+rVV10 single point with electric field gradients (77 atoms, 64 k-points, spin-polarised): 1.9 min on 16 vCPUs (AMD EPYC).", "r²SCAN+rVV10 single point (77 atoms, 64 k-points, spin-polarised): 2.6 min on 16 vCPUs (AMD EPYC).", "Together these used 72 vCPU-minutes."]}}